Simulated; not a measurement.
{"formula": "Er5Mg24", "space_group": "I-43m", "property": "surface energy and work function", "of": {"face": "(1 0 0)", "termination": "2 Mg, with 2 Er at 0.36 Å beneath it as cut"}, "method": {"name": "r²SCAN on a slab", "program": "our DFT code", "known_error": "In our r²SCAN tests, work functions were 0.2 eV too low on average and up to 0.7 (37 faces of 16 crystals), and five elements' mean surface energies within 21% of measurement; compounds' are untested."}, "notes": ["The surface stress is rough: in our test on one face of a metal, it went from 0.8 to 1.9 N/m with the mesh and the thickness.", "The cut breaks 25.6 Er–Mg (3.21 to 3.64 Å) and 19.2 Mg–Mg (3.02 to 3.33 Å) bonds per nm², for the two new faces together.", "The slab is bare and stoichiometric. A learned potential (PET-OMat) chose its cut and starting positions, from which r²SCAN relaxed it. A reconstruction may have been missed, and no other thickness was tried.", "The remaining notes are on the crystal's structure and ground state.", "Er is calculated as trivalent, with its 4f electrons held in the core, so their moment and levels are left out. Its PAW file is pslibrary's, regenerated with an added f projector that was set by agreement with VASP."], "values": {"surface_energy_J_per_m2": 0.99, "work_function_eV": 3.53, "tensile_surface_stress_averaged_over_directions_N_per_m": 0.4, "outer_atoms_move_out_from_slab_middle_A": {"Mg": 0.04}}, "structure": {"cell": {"a": 11.189}, "sites": [["Er", "2a", 0, 0, 0], ["Er", "8c", 0.1864, 0.1864, 0.1864], ["Mg", "24g", 0.0902, 0.0902, 0.7189], ["Mg", "24g", 0.1436, 0.1436, 0.467]], "relaxed_in": "r²SCAN", "starting_structure": "a calculated one from the Materials Project", "slab": {"atoms": 58, "thickness_A": 11.2, "surface_cell": {"a": 11.19, "b": 11.19, "gamma": 90.0}}}, "ground_state": {"method": "r²SCAN", "program": "our DFT code", "energy_above_hull_meV_per_atom": 0, "magnetic_order_without_4f_moments": "none"}, "notes_on_the_results": {"notes": ["Another cut of this face gives 0.9 J/m², as the mean of its two sides.", "Another cut of this face gives 0.94 J/m², as the mean of its two sides."]}, "run_times": {"this_property": ["The learned potential PET-OMat, first guess at the structure, which DFT may not use (29 atoms): 8 s on 4 vCPUs (AMD EPYC).", "The learned potential PET-OMat, screening and relaxations of candidate slabs, 4 runs: from 46 s (at most 112 atoms, 1 face) to 2.6 min (at most 196 atoms, 4 faces) on 16 vCPUs, summing to 5.8 min.", "Our DFT code, r²SCAN relaxation in a fixed cell, 6 runs (cell with vacuum): from 43 s (58 atoms, 16 k-points, 4 steps) to 5.7 min (87 atoms, 12 k-points, 5 steps) on 16 vCPUs, summing to 15 min.", "Our DFT code, r²SCAN single point, 9 runs: from 65 s (58 atoms, 25 k-points, cell with vacuum) to 9.3 min (87 atoms, 24 k-points, cell with vacuum) on 16 vCPUs, summing to 33 min.", "Together these used 14 vCPU-hours.", "These runs were for 6 cuts of its faces together."]}}